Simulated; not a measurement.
{"formula": "C16H14O2", "space_group": "P2_12_12", "property": "refractive index and optical absorption", "method": {"name": "r²SCAN+rVV10 by independent particles, moved to HSE06's gap, without excitons, local fields, phonons or spin–orbit coupling", "program": "dft", "known_error": "In our tests on three crystals of molecules or rare-gas atoms the refractive index was 6 to 9% too high, partly because their relaxed cells are denser than the measured ones."}, "notes": ["Local fields, which are strong in a molecule or a molecular ion, would lower the index most along its bonds, and can halve the birefringence, though they hardly changed a carbonate's.", "The onsets rest on HSE06's gap, which is too narrow in such crystals, and leave out excitons, which lower a real edge and so take back much of that error, or reverse it. In our two tests, that gap lay 0.3 and 0.4 eV above the measured edge of absorption.", "Coordinates of k are in the reciprocal axes of the conventional cell.", "The remaining notes are on the crystal's structure and ground state.", "In a crystal of molecules, the gap in r²SCAN+rVV10 was typically 35 to 45% narrower than by G₀W₀ in our tests."], "values": {"refractive_index_at_long_wavelengths": 1.78, "electronic_permittivity": 3.17, "refractive_index_at_589_nm": 1.83, "refractive_index_at_589_nm_by_polarisation": {"along a": 1.67, "along b": 2.02, "along c": 1.79}, "birefringence_at_long_wavelengths": 0.301, "birefringence_at_589_nm": 0.349, "abbe_number": 21, "onset_of_direct_absorption_at_1_per_μm_eV": 4.26, "onset_above_band_gap_eV": 0.02, "onset_of_direct_absorption_at_10_per_μm_eV": 4.52, "direct_absorption_at_589_nm_per_μm": 0, "efficiency_of_an_ideal_solar_cell_0.5_μm_thick_by_direct_absorption_percent": 0.0}, "structure": {"cell": {"a": 8.026, "b": 14.046, "c": 5.145}, "sites": [["C", "4c", 0.0074, 0.0536, 0.0556], ["C", "4c", 0.0249, 0.2591, 0.9446], ["C", "4c", 0.0301, 0.3565, 0.896], ["C", "4c", 0.1082, 0.091, 0.8299], ["C", "4c", 0.1093, 0.1955, 0.7823], ["C", "4c", 0.1186, 0.3907, 0.6831], ["C", "4c", 0.1987, 0.2309, 0.5695], ["C", "4c", 0.2025, 0.3277, 0.5199], ["H", "4c", 0.0335, 0.5949, 1.0265], ["H", "4c", 0.0442, 0.7666, 0.1113], ["H", "4c", 0.0667, 0.0774, 0.2365], ["H", "4c", 0.1156, 0.9133, 0.0533], ["H", "4c", 0.126, 0.4663, 0.6428], ["H", "4c", 0.2288, 0.8557, 0.6441], ["H", "4c", 0.234, 0.6813, 0.5533], ["O", "4c", 0.1884, 0.0371, 0.6912]], "relaxed_in": "r²SCAN+rVV10", "starting_structure": "a measured one from the Crystallography Open Database"}, "ground_state": {"method": "r²SCAN+rVV10", "program": "dft", "energy_above_hull_meV_per_atom": 174, "magnetic_order": "none"}, "notes_on_the_results": {"notes": ["Every transition is moved up by 0.93 eV, which makes the least direct gap 4.24 eV, as in HSE06. That is also its band gap.", "The transition across r²SCAN+rVV10's least direct gap, at the zone-boundary point k = (0, 0, 0.5), is forbidden or nearly so: its Kane energy 2|p|²/m is under 0.01 eV. The first transition at that point whose mean Kane energy is 1 eV or more lies 0.38 eV higher.", "Some polarisation reaches 1 per μm at 4.24 eV, and at 4.33 eV all of them do, a spread of 0.09 eV. By axis, it is first reached at 4.33 eV along a, 4.24 eV along b and 4.29 eV along c.", "Up to 11 eV, the mean ε₂, smoothed by 0.1 eV, has peaks of 5.5 at 5.0 eV, 5.0 at 6.3 eV and 1.6 at 7.5 eV.", "The remaining notes are on the crystal's structure and ground state.", "Its volume ends 8% smaller than in the measured structure from which it began. The calculation leaves out thermal and zero-point expansion."]}, "run_times": {"this_property": ["HSE06 single point with band energies (64 atoms, 18 k-points, bands at 6 k-points): 43 s on 32 vCPUs (Intel Xeon).", "r²SCAN+rVV10 single point with independent-particle optics (64 atoms, 30 k-points, 236 bands, k·p interpolation between the k-points): 85 s on 16 vCPUs (Intel Xeon).", "r²SCAN+rVV10 single point with independent-particle optics (64 atoms, 30 k-points, 1 k-point for the optics, 88 empty bands): 34 s on 16 vCPUs (Intel Xeon).", "Together these used 55 vCPU-minutes."]}}